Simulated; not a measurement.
{"formula": "BaNi2Ge", "space_group": "Pmmn", "property": "optical response and colour of a metal", "method": {"name": "r²SCAN", "program": "dft", "known_error": "In our tests on 21 metals, its reflectance near 633 nm missed the measured one by 4 percentage points in the median, but by 19 to 28 in copper, TiN and AuAl₂, and in an earlier test by 38 in VN."}, "notes": ["The spectrum is that of independent particles, without local fields or spin–orbit coupling. The free electrons' damping isn't calculated, but taken as 0.1 eV. The transitions between bands are smeared by 0.1 eV, and their lifetimes, which would smooth peaks and dips, are left out.", "A reflectance is a flat surface's at normal incidence, and the colour is that of its mirror reflection in daylight. They and ε are means over polarisations. The film is free-standing and has that mean ε, and the sunlight is AM1.5G. The sphere is far smaller than the wavelength, and a value for a range is a mean over photon energy.", "The lowest plasmon is taken as the first energy at which ε₁ rises through zero with an ε₂ under 2, or under 5 if that zero is sharp. The strongest peak of energy loss can lie far higher. Over 8 eV ε₁ often grazes zero, so the plasmon can be many eV wide, and another zero could have counted. Its energy hasn't been tested against measurement."], "values": {"unscreened_plasma_energy_of_free_electrons_eV": 3.49, "least_unscreened_plasma_energy_over_polarisations_eV": 1.37, "polarisation_of_plasmon_and_onset": "along b", "lowest_plasmon_eV": 11.43, "interband_onset_eV": null, "reflectance_percent": {"450 nm": 45, "550 nm": 51, "633 nm": 54, "650 nm": 54}, "permittivity_at_633_nm": {"ε1": -1.7, "ε2": 15}, "interband_ε2": {"0.5 eV": 19, "0.75 eV": 21, "1 eV": 28, "1.25 eV": 20, "1.5 eV": 20, "2 eV": 14, "3 eV": 8.5, "5 eV": 5.0}, "plasmonic_quality_−ε1/ε2_at_633_nm": 0.11, "colour_CIELAB": {"L*": 76, "a*": 2, "b*": 6, "C*": 6}, "sunlight_absorbed_by_an_opaque_piece_percent": 47, "daylight_through_a_10_nm_film_percent": 35, "width_of_hyperbolic_range_eV": 0.14, "absorption_of_a_small_sphere_in_water_um2_per_um3": {"400 to 700 nm": 23, "700 to 1350 nm": 5.2}, "mean_interband_ε2_from_800_to_2500_nm": 22}, "structure": {"origin_choice": 2, "cell": {"a": 4.125, "b": 6.624, "c": 5.993}, "sites": [["Ba", "2a", 0.25, 0.25, 0.1218], ["Ni", "4e", 0.25, 0.0649, 0.5927], ["Ge", "2b", 0.25, 0.75, 0.3938]], "relaxed_in": "r²SCAN", "starting_structure": "a calculated one from the Open Quantum Materials Database"}, "ground_state": {"method": "r²SCAN", "program": "dft", "energy_above_hull_meV_per_atom": 19, "magnetic_order": "none"}, "notes_on_the_results": {"notes": ["The free electrons' plasma energy is 3.49 eV (4.1 along a, 4.3 along b and 1.4 along c). The plasmon is given for light polarised along b, where the crystal conducts best. That polarisation's ε₁ first rises through zero at 3.76 eV, but with an ε₂ of 4.9 that is too damped to count as a plasmon. With such a loss a zero counts only if its width is under a fifth of its energy, and this one's is 1.31 eV. The lowest zero that is sharp, or has little loss, is the plasmon at 11.43 eV.", "Up to 8 eV, the mean ε₂ of the transitions between bands has a local peak of 29 at 1.0 eV. For light polarised along b, the ε₂ of the transitions between bands is already over 1 at 0.3 eV, the lowest energy that is looked at, so no onset is given. A clear window, in which it stays under 1 just above the plasmon, is looked for only where the plasmon lies under 5 eV.", "At 633 nm, by axis, ε is −7.6 + 16i along a, −4.6 + 13i along b and 7.0 + 17i along c. Depending on the polarisation, it reflects 61% along a, 55% along b and 46% along c, a contrast of 15 points.", "The absorption of a small sphere of it in water has no strong, clear peak between 0.5 and 5 eV, but rises to 59 μm² per μm³ by 5 eV. The sphere's plasmon needs ε₁ near −3.5 and a small ε₂.", "From 0.45 eV to 0.59 eV the crystal is hyperbolic: ε₁ is negative for one polarisation and positive for another, and in both larger in size than ε₂. The loss matters least at 0.49 eV, where ε is −29 + 42i along a, −58 + 39i along b and 8.9 + 6.1i along c. Its lower end is set by the positive ε₁, where ε is 6.5 + 7.2i along c. Its upper end is set by the negative ε₁, where ε is −33 + 33i along b."]}, "run_times": {"this_property": ["r²SCAN single point with independent-particle optics (8 atoms, 400 k-points, 78 empty bands): 34 min on 4 vCPUs (Intel Xeon)."]}}